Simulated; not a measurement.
{"material": "amorphous Y₀.₆Nb₀.₄O₁.₁₆N₀.₅ on GaN", "family": "amorphous insulators on GaN and silicon carbide", "design": {"channel": "GaN", "host": "Y", "guest": "Nb", "share": 0.4, "nitrogen": 0.3}, "what": "one periodic stack of amorphous Y₀.₆Nb₀.₄O₁.₁₆N₀.₅ and GaN(0001), with two interfaces", "formula": "Ga120Nb16Y24H18N142O52", "method": "Quenched from the melt with the learned potential PET-MAD, and partly relaxed in r²SCAN with the channel's inner planes held. The barriers use this stack's line-up, HSE06 edges for the channel, and dielectric-dependent PBE0 edges for the vibrating glass. The channel is two mirrored halves, whose backs are capped with hydrogen and face each other across a gap.", "check_against_measurements": {"summary": "Barriers for holes were compared with 18 photoemission values from three groups, mostly of simple oxides on GaN. A change of insulator within one group's values was 0.63 eV off, against 1.03 eV for predicting no change, but among the metal oxides alone it was hardly better than predicting no change. Barriers for electrons failed the same check (1.6 eV off, no better than no change), and oxynitrides, the interface's own dipole and the other properties are unchecked.", "properties": {"barrier for holes": {"bar": "missed, with an error in a change of 0.63 eV, where 0.5 was allowed and predicting no change gives 1.03", "least_change_taken_as_resolved": "0.65 eV"}}, "failed": {"barrier for electrons": "an error in a change of 1.63 eV, against a bar of 0.50 and 1.60 for predicting no change"}}, "known_limit": "Against 12 measured cases on GaN and SiC, ten of this method's conduction edges were within about 0.8 eV, as often high as low. MgO's was about 3 eV too low, and that of an oxide of Al and Ti 1.5 eV too high. So a change in the barrier for electrons between insulators was no better than predicting none.", "caveats": ["By our own rule, a cell is partly crystallised if its cations' strongest Bragg peak is over half a perfect crystal's. Glassy ones have 0.15 to 0.4 of it, and some lie between.", "The hybrid's gaps of these glasses can miss those of real films by about 2 eV either way. Silica's is 9.9 eV against a measured 8.9 (Afanas'ev and Stesmans, 2000), and MgO's barriers on GaN are 2.3 eV for holes and 0.1 for electrons, against a measured 1.2 and 2.8 (Supardan and colleagues, 2019)."], "quench_ps": 13.8, "partly_crystallised": false, "strongest_bragg_peak_of_the_cations": 0.28, "barriers_ev": {"electrons": 1.14, "holes": -0.235}, "r2scan_gap_at_one_k_point_ev": 1.561, "largest_force_left_ev_angstrom": 0.052, "structure_from_learned_potential": {"lattice_angstrom": [[9.567, 5.524, 0.0], [-9.567, 5.524, 0.0], [0.0, 0.0, 45.917]], "sites_fractional": [["Ga", 0.0007, 0.5032, 0.6106], ["Ga", 0.1679, 0.834, 0.6082], ["Ga", 0.9982, 0.0011, 0.61], ["Ga", 0.1679, 0.3412, 0.6085], ["Ga", 0.3364, 0.6697, 0.6086], ["Ga", 0.3352, 0.1699, 0.6095], ["Ga", 0.5023, 0.5022, 0.6112], ["Ga", 0.6662, 0.8338, 0.611], ["Ga", 0.4994, 0.0008, 0.6086], ["Ga", 0.6655, 0.3344, 0.6142], ["Ga", 0.8408, 0.6748, 0.6144], ["Ga", 0.8301, 0.1694, 0.612], ["N", 0.1675, 0.6653, 0.5958], ["N", 0.3333, 0.0022, 0.5962], ["N", 0.1644, 0.17, 0.597], ["N", 0.3368, 0.5024, 0.596], ["N", 0.5018, 0.8343, 0.5958], ["N", 0.5033, 0.3371, 0.5973], ["N", 0.6725, 0.6692, 0.5981], ["N", 0.8324, 0.0034, 0.5976], ["N", 0.6665, 0.1712, 0.597], ["N", 0.8335, 0.5044, 0.5995], ["N", 0.001, 0.8372, 0.5967], ["N", 0.997, 0.3345, 0.5973], ["Ga", 0.1665, 0.6658, 0.5537], ["Ga", 0.3335, 0.0004, 0.5538], ["Ga", 0.1662, 0.1667, 0.5542], ["Ga", 0.3345, 0.5003, 0.5538], ["Ga", 0.5007, 0.8334, 0.5537], ["Ga", 0.5015, 0.3344, 0.5548], ["Ga", 0.6681, 0.667, 0.5552], ["Ga", 0.833, 0.0007, 0.5547], ["Ga", 0.6672, 0.1683, 0.5547], ["Ga", 0.8325, 0.5007, 0.5557], ["Ga", 0.999, 0.8331, 0.5542], ["Ga", 0.9988, 0.333, 0.5544], ["N", 0.0, 0.5, 0.5406], ["N", 0.1667, 0.8333, 0.5406], ["N", 0.0, 0.0, 0.5406], ["N", 0.1667, 0.3333, 0.5406], ["N", 0.3333, 0.6667, 0.5406], ["N", 0.3333, 0.1667, 0.5406], ["N", 0.5, 0.5, 0.5406], ["N", 0.6667, 0.8333, 0.5406], ["N", 0.5, 0.0, 0.5406], ["N", 0.6667, 0.3333, 0.5406], ["N", 0.8333, 0.6667, 0.5406], ["N", 0.8333, 0.1667, 0.5406], ["Ga", 0.0, 0.5, 0.4979], ["Ga", 0.1667, 0.8333, 0.4979], ["Ga", 0.0, 0.0, 0.4979], ["Ga", 0.1667, 0.3333, 0.4979], ["Ga", 0.3333, 0.6667, 0.4979], ["Ga", 0.3333, 0.1667, 0.4979], ["Ga", 0.5, 0.5, 0.4979], ["Ga", 0.6667, 0.8333, 0.4979], ["Ga", 0.5, 0.0, 0.4979], ["Ga", 0.6667, 0.3333, 0.4979], ["Ga", 0.8333, 0.6667, 0.4979], ["Ga", 0.8333, 0.1667, 0.4979], ["N", 0.1667, 0.6667, 0.484], ["N", 0.3333, 1.0, 0.484], ["N", 0.1667, 0.1667, 0.484], ["N", 0.3333, 0.5, 0.484], ["N", 0.5, 0.8333, 0.484], ["N", 0.5, 0.3333, 0.484], ["N", 0.6667, 0.6667, 0.484], ["N", 0.8333, 1.0, 0.484], ["N", 0.6667, 0.1667, 0.484], ["N", 0.8333, 0.5, 0.484], ["N", 0.0, 0.8333, 0.484], ["N", 1.0, 0.3333, 0.484], ["Ga", 0.1667, 0.6667, 0.4414], ["Ga", 0.3333, 1.0, 0.4414], ["Ga", 0.1667, 0.1667, 0.4414], ["Ga", 0.3333, 0.5, 0.4414], ["Ga", 0.5, 0.8333, 0.4414], ["Ga", 0.5, 0.3333, 0.4414], ["Ga", 0.6667, 0.6667, 0.4414], ["Ga", 0.8333, 1.0, 0.4414], ["Ga", 0.6667, 0.1667, 0.4414], ["Ga", 0.8333, 0.5, 0.4414], ["Ga", 0.0, 0.8333, 0.4414], ["Ga", 1.0, 0.3333, 0.4414], ["N", 0.0, 0.5, 0.4274], ["N", 0.1667, 0.8333, 0.4274], ["N", 0.0, 0.0, 0.4274], ["N", 0.1667, 0.3333, 0.4274], ["N", 0.3333, 0.6667, 0.4274], ["N", 0.3333, 0.1667, 0.4274], ["N", 0.5, 0.5, 0.4274], ["N", 0.6667, 0.8333, 0.4274], ["N", 0.5, 0.0, 0.4274], ["N", 0.6667, 0.3333, 0.4274], ["N", 0.8333, 0.6667, 0.4274], ["N", 0.8333, 0.1667, 0.4274], ["Ga", 0.0, 0.5, 0.3848], ["Ga", 0.1667, 0.8333, 0.3848], ["Ga", 0.0, 0.0, 0.3848], ["Ga", 0.1667, 0.3333, 0.3848], ["Ga", 0.3333, 0.6667, 0.3848], ["Ga", 0.3333, 0.1667, 0.3848], ["Ga", 0.5, 0.5, 0.3848], ["Ga", 0.6667, 0.8333, 0.3848], ["Ga", 0.5, 0.0, 0.3848], ["Ga", 0.6667, 0.3333, 0.3848], ["Ga", 0.8333, 0.6667, 0.3848], ["Ga", 0.8333, 0.1667, 0.3848], ["N", 0.1667, 0.6667, 0.3709], ["N", 0.3333, 1.0, 0.3709], ["N", 0.1667, 0.1667, 0.3709], ["N", 0.3333, 0.5, 0.3709], ["N", 0.5, 0.8333, 0.3709], ["N", 0.5, 0.3333, 0.3709], ["N", 0.6667, 0.6667, 0.3709], ["N", 0.8333, 1.0, 0.3709], ["N", 0.6667, 0.1667, 0.3709], ["N", 0.8333, 0.5, 0.3709], ["N", 0.0, 0.8333, 0.3709], ["N", 1.0, 0.3333, 0.3709], ["H", 0.3333, 1.0, 0.3486], ["H", 0.1667, 0.1667, 0.3486], ["H", 0.3333, 0.5, 0.3486], ["H", 0.5, 0.8333, 0.3486], ["H", 0.6667, 0.6667, 0.3486], ["H", 0.6667, 0.1667, 0.3486], ["H", 0.8333, 0.5, 0.3486], ["H", 0.0, 0.8333, 0.3486], ["H", 1.0, 0.3333, 0.3486], ["Ga", 0.0085, 0.4952, 0.0002], ["Ga", 0.1531, 0.8307, 0.9951], ["Ga", 0.9958, 0.0037, 0.0003], ["Ga", 0.1747, 0.3352, 0.0007], ["Ga", 0.3274, 0.6703, 0.999], ["Ga", 0.3332, 0.1667, 0.9947], ["Ga", 0.4987, 0.5125, 0.9974], ["Ga", 0.6703, 0.8326, 0.9989], ["Ga", 0.4943, 0.9944, 0.0074], ["Ga", 0.6598, 0.3322, 0.0112], ["Ga", 0.8264, 0.6595, 0.9997], ["Ga", 0.8282, 0.1663, 0.0006], ["N", 0.1611, 0.671, 0.0132], ["N", 0.3268, 0.9972, 0.0115], ["N", 0.1721, 0.1662, 0.014], ["N", 0.3339, 0.5077, 0.0144], ["N", 0.5006, 0.8316, 0.0144], ["N", 0.4938, 0.3374, 0.0119], ["N", 0.6655, 0.6657, 0.0143], ["N", 0.8288, 0.0011, 0.0149], ["N", 0.659, 0.1636, 0.0165], ["N", 0.836, 0.4939, 0.0142], ["N", 0.9914, 0.831, 0.0131], ["N", 0.0014, 0.3276, 0.0146], ["Ga", 0.1667, 0.6683, 0.0559], ["Ga", 0.3294, 0.9995, 0.056], ["Ga", 0.167, 0.1665, 0.0561], ["Ga", 0.3333, 0.5012, 0.0564], ["Ga", 0.5004, 0.8307, 0.0572], ["Ga", 0.4944, 0.3338, 0.0568], ["Ga", 0.6665, 0.6666, 0.0564], ["Ga", 0.833, 0.9994, 0.0567], ["Ga", 0.6675, 0.1649, 0.0593], ["Ga", 0.8373, 0.5028, 0.0577], ["Ga", 0.9994, 0.8334, 0.0557], ["Ga", 0.0008, 0.3326, 0.0567], ["N", 0.0, 0.5, 0.0705], ["N", 0.1667, 0.8333, 0.0705], ["N", 0.0, 0.0, 0.0705], ["N", 0.1667, 0.3333, 0.0705], ["N", 0.3333, 0.6667, 0.0705], ["N", 0.3333, 0.1667, 0.0705], ["N", 0.5, 0.5, 0.0705], ["N", 0.6667, 0.8333, 0.0705], ["N", 0.5, 0.0, 0.0705], ["N", 0.6667, 0.3333, 0.0705], ["N", 0.8333, 0.6667, 0.0705], ["N", 0.8333, 0.1667, 0.0705], ["Ga", 0.0, 0.5, 0.1131], ["Ga", 0.1667, 0.8333, 0.1131], ["Ga", 0.0, 0.0, 0.1131], ["Ga", 0.1667, 0.3333, 0.1131], ["Ga", 0.3333, 0.6667, 0.1131], ["Ga", 0.3333, 0.1667, 0.1131], ["Ga", 0.5, 0.5, 0.1131], ["Ga", 0.6667, 0.8333, 0.1131], ["Ga", 0.5, 0.0, 0.1131], ["Ga", 0.6667, 0.3333, 0.1131], ["Ga", 0.8333, 0.6667, 0.1131], ["Ga", 0.8333, 0.1667, 0.1131], ["N", 0.1667, 0.6667, 0.1271], ["N", 0.3333, 1.0, 0.1271], ["N", 0.1667, 0.1667, 0.1271], ["N", 0.3333, 0.5, 0.1271], ["N", 0.5, 0.8333, 0.1271], ["N", 0.5, 0.3333, 0.1271], ["N", 0.6667, 0.6667, 0.1271], ["N", 0.8333, 1.0, 0.1271], ["N", 0.6667, 0.1667, 0.1271], ["N", 0.8333, 0.5, 0.1271], ["N", 0.0, 0.8333, 0.1271], ["N", 1.0, 0.3333, 0.1271], ["Ga", 0.1667, 0.6667, 0.1697], ["Ga", 0.3333, 1.0, 0.1697], ["Ga", 0.1667, 0.1667, 0.1697], ["Ga", 0.3333, 0.5, 0.1697], ["Ga", 0.5, 0.8333, 0.1697], ["Ga", 0.5, 0.3333, 0.1697], ["Ga", 0.6667, 0.6667, 0.1697], ["Ga", 0.8333, 1.0, 0.1697], ["Ga", 0.6667, 0.1667, 0.1697], ["Ga", 0.8333, 0.5, 0.1697], ["Ga", 0.0, 0.8333, 0.1697], ["Ga", 1.0, 0.3333, 0.1697], ["N", 0.0, 0.5, 0.1836], ["N", 0.1667, 0.8333, 0.1836], ["N", 0.0, 0.0, 0.1836], ["N", 0.1667, 0.3333, 0.1836], ["N", 0.3333, 0.6667, 0.1836], ["N", 0.3333, 0.1667, 0.1836], ["N", 0.5, 0.5, 0.1836], ["N", 0.6667, 0.8333, 0.1836], ["N", 0.5, 0.0, 0.1836], ["N", 0.6667, 0.3333, 0.1836], ["N", 0.8333, 0.6667, 0.1836], ["N", 0.8333, 0.1667, 0.1836], ["Ga", 0.0, 0.5, 0.2262], ["Ga", 0.1667, 0.8333, 0.2262], ["Ga", 0.0, 0.0, 0.2262], ["Ga", 0.1667, 0.3333, 0.2262], ["Ga", 0.3333, 0.6667, 0.2262], ["Ga", 0.3333, 0.1667, 0.2262], ["Ga", 0.5, 0.5, 0.2262], ["Ga", 0.6667, 0.8333, 0.2262], ["Ga", 0.5, 0.0, 0.2262], ["Ga", 0.6667, 0.3333, 0.2262], ["Ga", 0.8333, 0.6667, 0.2262], ["Ga", 0.8333, 0.1667, 0.2262], ["N", 0.1667, 0.6667, 0.2402], ["N", 0.3333, 1.0, 0.2402], ["N", 0.1667, 0.1667, 0.2402], ["N", 0.3333, 0.5, 0.2402], ["N", 0.5, 0.8333, 0.2402], ["N", 0.5, 0.3333, 0.2402], ["N", 0.6667, 0.6667, 0.2402], ["N", 0.8333, 1.0, 0.2402], ["N", 0.6667, 0.1667, 0.2402], ["N", 0.8333, 0.5, 0.2402], ["N", 0.0, 0.8333, 0.2402], ["N", 1.0, 0.3333, 0.2402], ["H", 0.3333, 1.0, 0.2624], ["H", 0.1667, 0.1667, 0.2624], ["H", 0.3333, 0.5, 0.2624], ["H", 0.5, 0.8333, 0.2624], ["H", 0.6667, 0.6667, 0.2624], ["H", 0.6667, 0.1667, 0.2624], ["H", 0.8333, 0.5, 0.2624], ["H", 0.0, 0.8333, 0.2624], ["H", 1.0, 0.3333, 0.2624], ["O", 0.4135, 0.6514, 0.7957], ["Y", 0.1408, 0.9118, 0.8628], ["Nb", 0.0498, 0.7559, 0.6807], ["O", 0.1535, 0.2001, 0.9111], ["Y", 0.7093, 0.9272, 0.745], ["O", 0.3516, 0.4276, 0.7682], ["N", 0.6738, 0.8279, 0.9578], ["O", 0.9603, 0.8428, 0.7075], ["O", 0.5179, 0.8373, 0.6982], ["O", 0.5594, 0.9623, 0.8321], ["O", 0.4912, 0.5463, 0.958], ["O", 0.23, 0.7788, 0.7583], ["O", 0.9723, 0.1253, 0.7561], ["N", 0.1027, 0.4303, 0.7689], ["N", 0.3225, 0.1826, 0.6499], ["N", 0.2084, 0.803, 0.8218], ["Y", 0.0089, 0.2562, 0.9386], ["N", 0.9511, 0.5237, 0.841], ["Y", 0.4603, 0.0811, 0.9168], ["O", 0.7906, 0.3152, 0.7919], ["Y", 0.8244, 0.3753, 0.8772], ["O", 0.1507, 0.7938, 0.6468], ["O", 0.3974, 0.1123, 0.731], ["Y", 0.0134, 0.1811, 0.8694], ["Nb", 0.5184, 0.6628, 0.6773], ["O", 0.6616, 0.3292, 0.6543], ["N", 0.3429, 0.1603, 0.9523], ["Nb", 0.5467, 0.567, 0.7865], ["Nb", 0.1449, 0.0532, 0.9377], ["O", 0.2039, 0.3508, 0.9613], ["N", 0.6421, 0.6044, 0.8237], ["Nb", 0.6722, 0.1552, 0.8196], ["O", 0.6493, 0.3078, 0.8405], ["O", 0.934, 0.6302, 0.7673], ["Y", 0.4089, 0.8487, 0.795], ["O", 0.8044, 0.1658, 0.6529], ["Nb", 0.076, 0.7994, 0.7912], ["O", 0.6545, 0.2705, 0.9124], ["Y", 0.7905, 0.3993, 0.9477], ["O", 0.0131, 0.4951, 0.6521], ["Nb", 0.2322, 0.4348, 0.8041], ["N", 0.9378, 0.791, 0.8172], ["O", 0.0605, 0.2608, 0.8133], ["Y", 0.6702, 0.9589, 0.8722], ["Y", 0.0687, 0.5784, 0.7401], ["N", 0.9986, 0.0398, 0.9601], ["Y", 0.7846, 0.5082, 0.8093], ["O", 0.6527, 0.3812, 0.7141], ["Y", 0.4392, 0.5555, 0.8604], ["O", 0.207, 0.9198, 0.6969], ["O", 0.361, 0.0617, 0.8763], ["Y", 0.8196, 0.3507, 0.6873], ["O", 0.1679, 0.3529, 0.6504], ["O", 0.8314, 0.2828, 0.7382], ["O", 0.3365, 0.6512, 0.6491], ["O", 0.9115, 0.5428, 0.9139], ["Nb", 0.9209, 0.2578, 0.7706], ["O", 0.627, 0.7453, 0.8731], ["N", 0.8585, 0.9641, 0.847], ["O", 0.5052, 0.9849, 0.6482], ["Y", 0.4099, 0.2384, 0.8465], ["Nb", 0.47, 0.7088, 0.9379], ["O", 0.0093, 0.4661, 0.9602], ["Nb", 0.6493, 0.0079, 0.6734], ["O", 0.7918, 0.5927, 0.962], ["N", 0.6673, 0.8358, 0.6526], ["O", 0.5095, 0.1215, 0.7982], ["O", 0.7962, 0.1846, 0.8543], ["Y", 0.4791, 0.2301, 0.6867], ["N", 0.2336, 0.53, 0.8392], ["Y", 0.1596, 0.026, 0.7311], ["O", 0.0011, 0.0123, 0.6522], ["Nb", 0.8273, 0.8656, 0.6805], ["O", 0.6726, 0.7254, 0.7621], ["N", 0.6222, 0.4544, 0.7718], ["N", 0.6711, 0.6962, 0.7004], ["O", 0.0788, 0.9278, 0.9062], ["Y", 0.5995, 0.2392, 0.7544], ["Nb", 0.7225, 0.0031, 0.9387], ["Y", 0.364, 0.3822, 0.9263], ["O", 0.3676, 0.3935, 0.8216], ["O", 0.5073, 0.5261, 0.6512], ["Nb", 0.7891, 0.7688, 0.8486], ["O", 0.7774, 0.0825, 0.7925], ["Nb", 0.1705, 0.1871, 0.6649], ["O", 0.4386, 0.3796, 0.8813], ["Y", 0.1471, 0.5887, 0.9213], ["O", 0.0211, 0.372, 0.8977], ["N", 0.5442, 0.9237, 0.9183], ["Y", 0.9984, 0.0362, 0.8059], ["Y", 0.3778, 0.8978, 0.7205], ["O", 0.1912, 0.6854, 0.6973], ["O", 0.1148, 0.8463, 0.9561], ["N", 0.8074, 0.0004, 0.6999], ["Y", 0.2202, 0.3779, 0.7314], ["O", 0.5335, 0.9469, 0.7552], ["N", 0.1277, 0.9753, 0.7777], ["Y", 0.7567, 0.5963, 0.7331], ["O", 0.0637, 0.4094, 0.7043], ["O", 0.6109, 0.1222, 0.699], ["Nb", 0.1394, 0.6346, 0.8467], ["O", 0.8853, 0.7214, 0.6547], ["O", 0.1606, 0.1051, 0.8438], ["Nb", 0.1786, 0.5343, 0.6736], ["O", 0.171, 0.7256, 0.8837], ["N", 0.8468, 0.0645, 0.907], ["O", 0.9265, 0.5819, 0.7043], ["N", 0.3614, 0.5804, 0.9077], ["O", 0.8792, 0.7269, 0.8774], ["N", 0.224, 0.2146, 0.7037], ["Y", 0.9084, 0.7324, 0.9256], ["N", 0.3229, 0.7014, 0.9587], ["O", 0.339, 0.5405, 0.6988], ["N", 0.7882, 0.1786, 0.961]]}, "structure_after_r2scan": {"lattice_angstrom": [[9.567, 5.524, 0.0], [-9.567, 5.524, 0.0], [0.0, 0.0, 45.917]], "sites_fractional": [["Ga", 0.0024, 0.5037, 0.611], ["Ga", 0.1689, 0.834, 0.6084], ["Ga", 0.9992, 0.0018, 0.6105], ["Ga", 0.169, 0.3414, 0.6088], ["Ga", 0.3369, 0.6698, 0.6088], ["Ga", 0.3358, 0.1707, 0.6104], ["Ga", 0.5036, 0.5031, 0.6107], ["Ga", 0.6687, 0.8352, 0.6112], ["Ga", 0.5014, 0.0044, 0.6116], ["Ga", 0.669, 0.3358, 0.6139], ["Ga", 0.8418, 0.6758, 0.6144], ["Ga", 0.8316, 0.1692, 0.6121], ["N", 0.1685, 0.6656, 0.5957], ["N", 0.3351, 0.0028, 0.5969], ["N", 0.1656, 0.1706, 0.597], ["N", 0.3374, 0.5029, 0.5958], ["N", 0.5029, 0.8379, 0.597], ["N", 0.5048, 0.3373, 0.5974], ["N", 0.674, 0.6705, 0.5978], ["N", 0.8344, 0.0041, 0.5973], ["N", 0.6678, 0.171, 0.5972], ["N", 0.836, 0.5062, 0.5993], ["N", 0.0026, 0.8383, 0.5968], ["N", 0.9982, 0.3351, 0.5973], ["Ga", 0.1666, 0.6658, 0.5538], ["Ga", 0.3343, 0.0006, 0.5544], ["Ga", 0.1663, 0.1668, 0.5545], ["Ga", 0.3343, 0.5003, 0.5539], ["Ga", 0.5009, 0.8346, 0.5546], ["Ga", 0.5016, 0.3342, 0.555], ["Ga", 0.6685, 0.6674, 0.5552], ["Ga", 0.8333, 0.0009, 0.5548], ["Ga", 0.6668, 0.1677, 0.5551], ["Ga", 0.833, 0.501, 0.5558], ["Ga", 0.9992, 0.8334, 0.5545], ["Ga", 0.9989, 0.3331, 0.5546], ["N", 0.0, 0.5, 0.5406], ["N", 0.1667, 0.8333, 0.5406], ["N", 0.0, 0.0, 0.5406], ["N", 0.1667, 0.3333, 0.5406], ["N", 0.3333, 0.6667, 0.5406], ["N", 0.3333, 0.1667, 0.5406], ["N", 0.5, 0.5, 0.5406], ["N", 0.6667, 0.8333, 0.5406], ["N", 0.5, 0.0, 0.5406], ["N", 0.6667, 0.3333, 0.5406], ["N", 0.8333, 0.6667, 0.5406], ["N", 0.8333, 0.1667, 0.5406], ["Ga", 0.0, 0.5, 0.4979], ["Ga", 0.1667, 0.8333, 0.4979], ["Ga", 0.0, 0.0, 0.4979], ["Ga", 0.1667, 0.3333, 0.4979], ["Ga", 0.3333, 0.6667, 0.4979], ["Ga", 0.3333, 0.1667, 0.4979], ["Ga", 0.5, 0.5, 0.4979], ["Ga", 0.6667, 0.8333, 0.4979], ["Ga", 0.5, 0.0, 0.4979], ["Ga", 0.6667, 0.3333, 0.4979], ["Ga", 0.8333, 0.6667, 0.4979], ["Ga", 0.8333, 0.1667, 0.4979], ["N", 0.1667, 0.6667, 0.484], ["N", 0.3333, 1.0, 0.484], ["N", 0.1667, 0.1667, 0.484], ["N", 0.3333, 0.5, 0.484], ["N", 0.5, 0.8333, 0.484], ["N", 0.5, 0.3333, 0.484], ["N", 0.6667, 0.6667, 0.484], ["N", 0.8333, 1.0, 0.484], ["N", 0.6667, 0.1667, 0.484], ["N", 0.8333, 0.5, 0.484], ["N", 0.0, 0.8333, 0.484], ["N", 1.0, 0.3333, 0.484], ["Ga", 0.1667, 0.6667, 0.4414], ["Ga", 0.3333, 1.0, 0.4414], ["Ga", 0.1667, 0.1667, 0.4414], ["Ga", 0.3333, 0.5, 0.4414], ["Ga", 0.5, 0.8333, 0.4414], ["Ga", 0.5, 0.3333, 0.4414], ["Ga", 0.6667, 0.6667, 0.4414], ["Ga", 0.8333, 1.0, 0.4414], ["Ga", 0.6667, 0.1667, 0.4414], ["Ga", 0.8333, 0.5, 0.4414], ["Ga", 0.0, 0.8333, 0.4414], ["Ga", 1.0, 0.3333, 0.4414], ["N", 0.0, 0.5, 0.4274], ["N", 0.1667, 0.8333, 0.4274], ["N", 0.0, 0.0, 0.4274], ["N", 0.1667, 0.3333, 0.4274], ["N", 0.3333, 0.6667, 0.4274], ["N", 0.3333, 0.1667, 0.4274], ["N", 0.5, 0.5, 0.4274], ["N", 0.6667, 0.8333, 0.4274], ["N", 0.5, 0.0, 0.4274], ["N", 0.6667, 0.3333, 0.4274], ["N", 0.8333, 0.6667, 0.4274], ["N", 0.8333, 0.1667, 0.4274], ["Ga", 0.0, 0.5, 0.3848], ["Ga", 0.1667, 0.8333, 0.3848], ["Ga", 0.0, 0.0, 0.3848], ["Ga", 0.1667, 0.3333, 0.3848], ["Ga", 0.3333, 0.6667, 0.3848], ["Ga", 0.3333, 0.1667, 0.3848], ["Ga", 0.5, 0.5, 0.3848], ["Ga", 0.6667, 0.8333, 0.3848], ["Ga", 0.5, 0.0, 0.3848], ["Ga", 0.6667, 0.3333, 0.3848], ["Ga", 0.8333, 0.6667, 0.3848], ["Ga", 0.8333, 0.1667, 0.3848], ["N", 0.1667, 0.6667, 0.3709], ["N", 0.3333, 1.0, 0.3709], ["N", 0.1667, 0.1667, 0.3709], ["N", 0.3333, 0.5, 0.3709], ["N", 0.5, 0.8333, 0.3709], ["N", 0.5, 0.3333, 0.3709], ["N", 0.6667, 0.6667, 0.3709], ["N", 0.8333, 1.0, 0.3709], ["N", 0.6667, 0.1667, 0.3709], ["N", 0.8333, 0.5, 0.3709], ["N", 0.0, 0.8333, 0.3709], ["N", 1.0, 0.3333, 0.3709], ["H", 0.3333, 1.0, 0.3486], ["H", 0.1667, 0.1667, 0.3486], ["H", 0.3333, 0.5, 0.3486], ["H", 0.5, 0.8333, 0.3486], ["H", 0.6667, 0.6667, 0.3486], ["H", 0.6667, 0.1667, 0.3486], ["H", 0.8333, 0.5, 0.3486], ["H", 0.0, 0.8333, 0.3486], ["H", 1.0, 0.3333, 0.3486], ["Ga", 0.0079, 0.4933, 0.9999], ["Ga", 0.1527, 0.818, 0.9952], ["Ga", 0.9991, 0.9974, 0.9991], ["Ga", 0.1725, 0.329, 0.9996], ["Ga", 0.3298, 0.6684, 0.9996], ["Ga", 0.3335, 0.1649, 0.995], ["Ga", 0.4998, 0.5122, 0.997], ["Ga", 0.6726, 0.8338, 0.9979], ["Ga", 0.4946, 0.992, 0.0064], ["Ga", 0.6605, 0.3289, 0.0102], ["Ga", 0.8269, 0.6607, 0.9999], ["Ga", 0.8295, 0.1664, 0.0], ["N", 0.1626, 0.6641, 0.0144], ["N", 0.3258, 0.9928, 0.0111], ["N", 0.1708, 0.1621, 0.0138], ["N", 0.332, 0.5018, 0.0137], ["N", 0.5029, 0.8308, 0.0146], ["N", 0.4958, 0.3369, 0.012], ["N", 0.6654, 0.6664, 0.0143], ["N", 0.8338, 0.0014, 0.0139], ["N", 0.6595, 0.1611, 0.0165], ["N", 0.8354, 0.493, 0.0137], ["N", 0.9952, 0.827, 0.0133], ["N", 0.0025, 0.3268, 0.0143], ["Ga", 0.1666, 0.6673, 0.0562], ["Ga", 0.3294, 0.9988, 0.0555], ["Ga", 0.1665, 0.1658, 0.0557], ["Ga", 0.3327, 0.5002, 0.0559], ["Ga", 0.5009, 0.8311, 0.057], ["Ga", 0.495, 0.3341, 0.0564], ["Ga", 0.6661, 0.6669, 0.0561], ["Ga", 0.8336, 0.9995, 0.0559], ["Ga", 0.6671, 0.1646, 0.0589], ["Ga", 0.837, 0.5025, 0.0571], ["Ga", 1.0, 0.8331, 0.0555], ["Ga", 0.0012, 0.3325, 0.0563], ["N", 0.0, 0.5, 0.0705], ["N", 0.1667, 0.8333, 0.0705], ["N", 0.0, 0.0, 0.0705], ["N", 0.1667, 0.3333, 0.0705], ["N", 0.3333, 0.6667, 0.0705], ["N", 0.3333, 0.1667, 0.0705], ["N", 0.5, 0.5, 0.0705], ["N", 0.6667, 0.8333, 0.0705], ["N", 0.5, 0.0, 0.0705], ["N", 0.6667, 0.3333, 0.0705], ["N", 0.8333, 0.6667, 0.0705], ["N", 0.8333, 0.1667, 0.0705], ["Ga", 0.0, 0.5, 0.1131], ["Ga", 0.1667, 0.8333, 0.1131], ["Ga", 0.0, 0.0, 0.1131], ["Ga", 0.1667, 0.3333, 0.1131], ["Ga", 0.3333, 0.6667, 0.1131], ["Ga", 0.3333, 0.1667, 0.1131], ["Ga", 0.5, 0.5, 0.1131], ["Ga", 0.6667, 0.8333, 0.1131], ["Ga", 0.5, 0.0, 0.1131], ["Ga", 0.6667, 0.3333, 0.1131], ["Ga", 0.8333, 0.6667, 0.1131], ["Ga", 0.8333, 0.1667, 0.1131], ["N", 0.1667, 0.6667, 0.1271], ["N", 0.3333, 1.0, 0.1271], ["N", 0.1667, 0.1667, 0.1271], ["N", 0.3333, 0.5, 0.1271], ["N", 0.5, 0.8333, 0.1271], ["N", 0.5, 0.3333, 0.1271], ["N", 0.6667, 0.6667, 0.1271], ["N", 0.8333, 1.0, 0.1271], ["N", 0.6667, 0.1667, 0.1271], ["N", 0.8333, 0.5, 0.1271], ["N", 0.0, 0.8333, 0.1271], ["N", 1.0, 0.3333, 0.1271], ["Ga", 0.1667, 0.6667, 0.1697], ["Ga", 0.3333, 1.0, 0.1697], ["Ga", 0.1667, 0.1667, 0.1697], ["Ga", 0.3333, 0.5, 0.1697], ["Ga", 0.5, 0.8333, 0.1697], ["Ga", 0.5, 0.3333, 0.1697], ["Ga", 0.6667, 0.6667, 0.1697], ["Ga", 0.8333, 1.0, 0.1697], ["Ga", 0.6667, 0.1667, 0.1697], ["Ga", 0.8333, 0.5, 0.1697], ["Ga", 0.0, 0.8333, 0.1697], ["Ga", 1.0, 0.3333, 0.1697], ["N", 0.0, 0.5, 0.1836], ["N", 0.1667, 0.8333, 0.1836], ["N", 0.0, 0.0, 0.1836], ["N", 0.1667, 0.3333, 0.1836], ["N", 0.3333, 0.6667, 0.1836], ["N", 0.3333, 0.1667, 0.1836], ["N", 0.5, 0.5, 0.1836], ["N", 0.6667, 0.8333, 0.1836], ["N", 0.5, 0.0, 0.1836], ["N", 0.6667, 0.3333, 0.1836], ["N", 0.8333, 0.6667, 0.1836], ["N", 0.8333, 0.1667, 0.1836], ["Ga", 0.0, 0.5, 0.2262], ["Ga", 0.1667, 0.8333, 0.2262], ["Ga", 0.0, 0.0, 0.2262], ["Ga", 0.1667, 0.3333, 0.2262], ["Ga", 0.3333, 0.6667, 0.2262], ["Ga", 0.3333, 0.1667, 0.2262], ["Ga", 0.5, 0.5, 0.2262], ["Ga", 0.6667, 0.8333, 0.2262], ["Ga", 0.5, 0.0, 0.2262], ["Ga", 0.6667, 0.3333, 0.2262], ["Ga", 0.8333, 0.6667, 0.2262], ["Ga", 0.8333, 0.1667, 0.2262], ["N", 0.1667, 0.6667, 0.2402], ["N", 0.3333, 1.0, 0.2402], ["N", 0.1667, 0.1667, 0.2402], ["N", 0.3333, 0.5, 0.2402], ["N", 0.5, 0.8333, 0.2402], ["N", 0.5, 0.3333, 0.2402], ["N", 0.6667, 0.6667, 0.2402], ["N", 0.8333, 1.0, 0.2402], ["N", 0.6667, 0.1667, 0.2402], ["N", 0.8333, 0.5, 0.2402], ["N", 0.0, 0.8333, 0.2402], ["N", 1.0, 0.3333, 0.2402], ["H", 0.3333, 1.0, 0.2624], ["H", 0.1667, 0.1667, 0.2624], ["H", 0.3333, 0.5, 0.2624], ["H", 0.5, 0.8333, 0.2624], ["H", 0.6667, 0.6667, 0.2624], ["H", 0.6667, 0.1667, 0.2624], ["H", 0.8333, 0.5, 0.2624], ["H", 0.0, 0.8333, 0.2624], ["H", 1.0, 0.3333, 0.2624], ["O", 0.4179, 0.657, 0.8009], ["Y", 0.155, 0.9226, 0.864], ["Nb", 0.0509, 0.7533, 0.6807], ["O", 0.1543, 0.2258, 0.9071], ["Y", 0.7286, 0.9418, 0.7499], ["O", 0.3593, 0.4445, 0.7677], ["N", 0.6755, 0.8378, 0.957], ["O", 0.9637, 0.8411, 0.7075], ["O", 0.5082, 0.8316, 0.6943], ["O", 0.5636, 0.9718, 0.8329], ["O", 0.4873, 0.5506, 0.9582], ["O", 0.2281, 0.7769, 0.7588], ["O", 0.978, 0.1355, 0.7579], ["N", 0.1151, 0.4435, 0.7701], ["N", 0.3249, 0.1827, 0.6507], ["N", 0.2137, 0.8, 0.8225], ["Y", 0.0047, 0.2803, 0.9346], ["N", 0.9537, 0.541, 0.8434], ["Y", 0.4533, 0.0869, 0.9156], ["O", 0.8097, 0.329, 0.7954], ["Y", 0.8208, 0.3862, 0.8776], ["O", 0.1491, 0.7875, 0.6466], ["O", 0.4054, 0.1025, 0.7291], ["Y", 0.0197, 0.2114, 0.8654], ["Nb", 0.517, 0.6635, 0.6767], ["O", 0.6728, 0.3322, 0.6537], ["N", 0.3493, 0.1695, 0.9532], ["Nb", 0.5543, 0.5693, 0.7871], ["Nb", 0.1631, 0.0984, 0.9361], ["O", 0.1874, 0.3134, 0.96], ["N", 0.6554, 0.6175, 0.8242], ["Nb", 0.6744, 0.1645, 0.8195], ["O", 0.6503, 0.3148, 0.8396], ["O", 0.9358, 0.637, 0.7679], ["Y", 0.4167, 0.8571, 0.796], ["O", 0.8092, 0.1607, 0.6525], ["Nb", 0.0854, 0.8034, 0.7916], ["O", 0.652, 0.2799, 0.9132], ["Y", 0.7884, 0.4207, 0.9468], ["O", 0.0146, 0.4935, 0.6521], ["Nb", 0.2408, 0.4502, 0.8045], ["N", 0.952, 0.8027, 0.8188], ["O", 0.0592, 0.2668, 0.813], ["Y", 0.6778, 0.9695, 0.8718], ["Y", 0.0619, 0.5743, 0.7406], ["N", 0.0036, 0.9938, 0.9584], ["Y", 0.7942, 0.5209, 0.8096], ["O", 0.6504, 0.3763, 0.713], ["Y", 0.4548, 0.5746, 0.8579], ["O", 0.211, 0.9149, 0.696], ["O", 0.3799, 0.0759, 0.873], ["Y", 0.8265, 0.3531, 0.6879], ["O", 0.1681, 0.3513, 0.6503], ["O", 0.8502, 0.3123, 0.7412], ["O", 0.3344, 0.6508, 0.649], ["O", 0.9071, 0.5619, 0.914], ["Nb", 0.933, 0.2712, 0.7737], ["O", 0.6435, 0.7595, 0.8729], ["N", 0.8635, 0.9799, 0.8444], ["O", 0.5111, 0.0159, 0.6516], ["Y", 0.4167, 0.2518, 0.8455], ["Nb", 0.4737, 0.7217, 0.9376], ["O", 0.0054, 0.4665, 0.9599], ["Nb", 0.6597, 0.009, 0.6752], ["O", 0.7897, 0.6101, 0.9618], ["N", 0.6736, 0.8407, 0.6524], ["O", 0.5166, 0.1229, 0.7959], ["O", 0.8007, 0.1967, 0.8542], ["Y", 0.4893, 0.2064, 0.6832], ["N", 0.2255, 0.5184, 0.842], ["Y", 0.1704, 0.0216, 0.7309], ["O", 0.0012, 0.0137, 0.6522], ["Nb", 0.8253, 0.8594, 0.6811], ["O", 0.6777, 0.7272, 0.7622], ["N", 0.6248, 0.4543, 0.7724], ["N", 0.6694, 0.6918, 0.6995], ["O", 0.1556, 0.9598, 0.912], ["Y", 0.6057, 0.2403, 0.7525], ["Nb", 0.7221, 0.0147, 0.9381], ["Y", 0.3712, 0.4063, 0.923], ["O", 0.3779, 0.4047, 0.8202], ["O", 0.507, 0.5306, 0.65], ["Nb", 0.811, 0.7921, 0.8493], ["O", 0.7678, 0.0877, 0.7905], ["Nb", 0.171, 0.186, 0.6656], ["O", 0.4498, 0.397, 0.88], ["Y", 0.143, 0.628, 0.9261], ["O", 0.0163, 0.393, 0.896], ["N", 0.5439, 0.934, 0.918], ["Y", 0.0214, 0.0473, 0.8066], ["Y", 0.3759, 0.884, 0.7211], ["O", 0.1883, 0.679, 0.698], ["O", 0.1045, 0.7718, 0.9568], ["N", 0.8028, 0.993, 0.7014], ["Y", 0.2188, 0.3748, 0.7322], ["O", 0.5329, 0.9284, 0.7546], ["N", 0.1441, 0.9813, 0.7781], ["Y", 0.753, 0.5925, 0.7325], ["O", 0.0633, 0.4055, 0.7044], ["O", 0.6391, 0.1301, 0.7022], ["Nb", 0.1426, 0.6368, 0.8488], ["O", 0.8854, 0.7226, 0.6546], ["O", 0.1712, 0.1174, 0.8441], ["Nb", 0.1795, 0.5301, 0.6741], ["O", 0.181, 0.7401, 0.8843], ["N", 0.8521, 0.0815, 0.9072], ["O", 0.9248, 0.5806, 0.7041], ["N", 0.3738, 0.5975, 0.9067], ["O", 0.9225, 0.7959, 0.8812], ["N", 0.2088, 0.2046, 0.7047], ["Y", 0.9317, 0.7714, 0.9299], ["N", 0.3275, 0.7058, 0.9601], ["O", 0.3389, 0.5355, 0.6984], ["N", 0.7887, 0.1865, 0.9612]]}, "definitions": "The barrier for holes is the channel's valence edge less the insulator's, and that for electrons is the insulator's conduction edge less the channel's. By our own rule, the glass's valence edge passes over one filled level for every 20 anions, which in oxides usually puts it 0.2 to 0.7 eV under the highest, and with nitrogen can put it further. Its conduction edge passes over up to as many empty levels that are spread over fewer than ten atoms.", "run_times": ["r²SCAN and HSE06 on the channel's crystal (4 atoms): 11 s on 16 vCPUs (Intel Xeon).", "melt, quench and vibrations of the glass with PET-MAD, 6 runs (106 atoms): 1,191 to 1,724 s each on 4 vCPUs (Intel Xeon).", "r²SCAN relaxation of the glass in the DFT code, 6 runs (106 atoms): 295 to 851 s each on 16 vCPUs (AMD EPYC, Intel Xeon).", "levels of the glass in the DFT code, once with HSE06 and twice with dielectric-dependent PBE0, 6 runs (106 atoms): 258 to 482 s each on 16 vCPUs (AMD EPYC, Intel Xeon).", "melt and quench of the insulator on the channel with PET-MAD, 10 runs (282 atoms): 883 to 2,421 s each on 16 vCPUs (AMD EPYC, Intel Xeon).", "r²SCAN relaxation of the stack in the DFT code, 10 runs (372 atoms): 315 to 1,817 s each on 16 vCPUs (AMD EPYC, Intel Xeon)."]}